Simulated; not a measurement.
{"formula": "IrPtZn6", "space_group": "Pmm2", "property": "relaxed structure and formation energy", "method": {"name": "r²SCAN", "program": "our DFT code", "known_error": "On alloys and other crystals with few anions or none in our tests, it missed measured formation enthalpies by 0.05 eV per atom and volumes by 1.5% on average. Its competing phases and elements may have used any of our builds. Put on one zero, their energies agreed within 0.13 meV per atom in nine of ten, but about one magnetic run in fifty ended in another state."}, "notes": ["A learned potential took the relaxation's first steps, and DFT finished it. No distortion of lower symmetry was looked for, except any that an order of spins or orbitals brings, so the crystal may be unstable against one.", "The values with spin–orbit coupling rest on a further run, with no atom moved. All the others leave it out. In our tests on six compounds, our DFT code and VASP differed by 0.01 eV per atom on average in the coupling's effect on the formation energy.", "The hull is built from a list of measured and predicted phases of these elements, in the same method. Most of those were relaxed by a learned potential and then loosely by DFT, which in a few left the potential's cell as it was.", "In our tests the cohesive energies of 22 transition metals missed by 0.4 eV per atom on average, and a compound carries its elements' errors in proportion.", "The states at the Fermi level are averaged over about 0.1 eV.", "A label such as Zn1 counts that element's sites, in the structure's order.", "The formation energy is relative to fcc Ir, fcc Pt and hcp Zn.", "Our list of phases has no other structure of this formula, so none was compared."], "structure": {"cell": {"a": 4.319, "b": 5.314, "c": 4.834}, "sites": [["Ir", "1a", 0, 0, 0], ["Pt", "1d", 0.5, 0.5, 0.3497], ["Zn", "1b", 0, 0.5, 0.0337], ["Zn", "1c", 0.5, 0, 0.3049], ["Zn", "2g", 0, 0.2404, 0.5128], ["Zn", "2h", 0.5, 0.2534, 0.8363]], "relaxed_in": "r²SCAN", "before_relaxation": {"source": "a calculated one from the Open Quantum Materials Database", "space_group": "Pmm2", "cell": {"a": 4.357, "b": 5.365, "c": 4.87}, "sites": [["Ir", "1a", 0, 0, 0], ["Pt", "1d", 0.5, 0.5, 0.35], ["Zn", "1b", 0, 0.5, 0.031], ["Zn", "1c", 0.5, 0, 0.3075], ["Zn", "2g", 0, 0.2413, 0.5126], ["Zn", "2h", 0.5, 0.2522, 0.8372]]}}, "values": {"formation_energy_eV_per_atom": -0.345, "energy_above_hull_meV_per_atom": 14, "cohesive_energy_eV_per_atom": 3.05, "band_gap_eV": 0.0, "states_at_fermi_level_per_eV_per_atom": 0.29, "unenhanced_sommerfeld_coefficient_mJ_per_K2_per_mol_of_atoms": 0.68, "density_g_per_cm3": 11.67, "volume_Å3_per_atom": 13.87, "magnetic_order": "none", "formation_energy_with_spin_orbit_eV_per_atom": -0.33, "band_gap_with_spin_orbit_eV": 0.0, "states_at_fermi_level_with_spin_orbit_per_eV_per_atom": 0.29, "dimensions_of_bonding": 3, "is_polar": true, "nearest_neighbours_Å": {"Zn–Zn": 2.55, "Ir–Zn": 2.61, "Pt–Zn": 2.65}, "neighbours": {"Ir": "12 Zn at 2.61 to 2.79 Å [anticuboctahedron]", "Pt": "12 Zn at 2.65 to 2.81 Å [anticuboctahedron]", "Zn1": "2 Pt at 2.65 Å, 2 Ir at 2.66 Å and 8 Zn (6 at 2.70 and 2 at 2.87 Å) [anticuboctahedron]", "Zn2": "2 Ir at 2.61 Å, 8 Zn (2 at 2.64, 4 at 2.70 and 2 at 2.90 Å) and 2 Pt at 2.67 Å [anticuboctahedron]", "Zn3": "8 Zn at 2.55 to 2.87 Å, 2 Ir at 2.68 and 2.79 Å and 2 Pt at 2.68 Å [anticuboctahedron]", "Zn4": "8 Zn at 2.62 to 2.90 Å, 2 Ir at 2.67 Å and 2 Pt at 2.69 and 2.81 Å [anticuboctahedron]"}, "shortest_distances_of_other_pairs_Å": {"Ir–Pt": 3.82}, "lowest_mixture_of_other_formulas": [{"formula": "PtZn3", "space_group": "I4/mmm", "share_of_atoms": 0.5, "formation_energy_eV_per_atom": -0.441, "structure_is_from": "the Materials Project"}, {"formula": "Ir3Zn10", "space_group": "Cm", "share_of_atoms": 0.375, "formation_energy_eV_per_atom": -0.266, "structure_is_by_analogy": true}, {"formula": "Ir4Zn9", "space_group": "I4/mmm", "share_of_atoms": 0.125, "formation_energy_eV_per_atom": -0.305, "structure_is_from": "our own calculations"}], "energy_above_that_mixture_meV_per_atom": 14}, "notes_on_the_results": {"notes": ["No lower state came from starting with parallel or opposed spins."]}, "run_times": {"relaxation_and_ground_state": ["The learned potential PET-MAD, first guess at the structure, which DFT may not use (8 atoms): 18 s on 4 vCPUs (AMD EPYC).", "Our DFT code, r²SCAN single point, 10 runs (8 atoms): from 11 s (300 k-points, light settings) to 33 s (784 k-points) on 4 vCPUs (AMD EPYC), summing to 2.8 min.", "Our DFT code, r²SCAN single point, 4 runs (16 atoms, spin-polarised, light settings): from 13 s (168 k-points) to 16 s (160 k-points) on 16 vCPUs (AMD EPYC), summing to 59 s.", "Our DFT code, r²SCAN relaxation, 2 runs (8 atoms): 10 s (336 k-points, 6 steps) and 17 s (784 k-points, 5 steps) on 16 vCPUs (AMD EPYC).", "Our DFT code, r²SCAN single point with band energies (8 atoms, 420 k-points, bands at 330 k-points): 11 s on 16 vCPUs (AMD EPYC).", "Our DFT code, r²SCAN single point with density of states (8 atoms, 216 k-points, 1,728-point k-mesh for the density of states): 13 s on 16 vCPUs (AMD EPYC).", "Our DFT code, r²SCAN+SOC single point with density of states (8 atoms, 216 k-points, 1,728-point k-mesh for the density of states): 32 s on 16 vCPUs (AMD EPYC).", "Together these used 50 vCPU-minutes."]}}